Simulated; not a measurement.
{"formula": "Ag8Te3Se", "space_group": "P1", "property": "spin–orbit splittings at the band edges", "method": {"name": "r²SCAN with spin–orbit coupling", "program": "dft", "known_error": "In our tests on 11 semiconductors with no atom heavier than tellurium, r²SCAN's split-off energies were typically 5% under the measured ones (in Carrier and Wei, arXiv:cond-mat/0403409), while its gaps are usually too narrow, and its spin splittings have had only one test against measurement (Sakano et al., arXiv:1205.3005)."}, "notes": ["The bands, and so the gap, were made self-consistent with spin–orbit coupling, with no atom moved.", "Coordinates of k are in the reciprocal axes of the conventional cell.", "The remaining notes are on the crystal's structure and ground state.", "r²SCAN puts Cu's and Ag's filled d levels too high, so such a compound's gap is typically 0.6 to 1.1 eV too narrow, and can close."], "caution": "Some of these results are doubtful; see the notes after them.", "values": {"r²SCAN_gap_without_the_coupling_eV": 0.34, "r²SCAN_gap_with_the_coupling_eV": 0.3, "valence_top_at": "near k = (−0.06, 0.17, 0.46)", "conduction_bottom_at": "near k = (0, 0.02, −0.02)", "valence_spin_splitting_meV": 35, "conduction_spin_splitting_meV": 21, "conduction_spin_splitting_coefficient_α_eV_Å": 0.57}, "structure": {"cell": {"a": 4.668, "b": 7.346, "c": 8.222, "alpha": 84.68, "beta": 90.33, "gamma": 89.51}, "sites": [["Ag", "1a", 0, 0, 0], ["Ag", "1a", 0.014, 0.858, 0.3574], ["Ag", "1a", 0.2311, 0.6224, 0.8378], ["Ag", "1a", 0.3765, 0.5301, 0.3892], ["Ag", "1a", 0.5019, 0.8131, 0.1214], ["Ag", "1a", 0.5261, 0.9679, 0.7669], ["Ag", "1a", 0.7358, 0.2112, 0.2917], ["Ag", "1a", 0.9015, 0.2934, 0.7383], ["Te", "1a", 0.2197, 0.1632, 0.4891], ["Te", "1a", 0.4819, 0.2323, 0.9867], ["Te", "1a", 0.7181, 0.6602, 0.6319], ["Se", "1a", 0.9982, 0.6198, 0.1363]], "relaxed_in": "r²SCAN", "starting_structure": "a calculated one from the Alexandria database"}, "ground_state": {"method": "r²SCAN", "program": "dft", "energy_above_hull_meV_per_atom": 25, "magnetic_order": "none"}, "notes_on_the_results": {"notes": ["r²SCAN's gap with the coupling, 0.30 eV, is well under HSE06's with spin–orbit coupling, 0.54, which can make the spin splittings many times too large.", "Without the coupling, neither edge is a threefold level that lies clear of the other bands, so no split-off energy is given.", "Spins at the valence edge: the band's two branches lie 35 meV apart. The edge lies 0.172 Å⁻¹ from the zone-boundary point k = (0, 0, 0.5), where time reversal makes them meet, and 128 meV higher than the band there. That is more than the splitting, so the edge has been moved by something else, and no linear coefficient describes it. Close to that point the band's branches part by 2αk, with α of 0.91 eV Å roughly along [0 1 2], 0.26 roughly along [3 −1 1], and next to nothing at right angles to both, which doesn't count as the edge's.", "Spins at the conduction edge: the band's two branches lie 21 meV apart. The edge lies 0.025 Å⁻¹ from Γ, where time reversal makes them meet, and 3.3 meV lower than the band there. Near Γ they part by 2αk, with a linear coefficient α of 0.57 eV Å roughly along [0 0 1], 0.17 roughly along [2 3 0], and next to nothing at right angles to both. The edge's offset is partly in a direction with less splitting, and parts the levels only as 0.019 Å⁻¹ would at the largest α. The spins keep mostly to one axis, roughly along [2 3 1]. Their component along it makes up 92% of their squared length, with each direction of k weighted by its splitting squared. Rashba's pattern makes up 67% of the spins' squared length, with the same weights."]}, "run_times": {"this_property": ["r²SCAN+SOC single point with band energies (12 atoms, 54 k-points, with a search for the band edges over many further k-points): 98 s on 16 vCPUs (AMD EPYC)."]}}